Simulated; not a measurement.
{"formula": "LaPdAgSn2", "space_group": "P4/nmm", "property": "orbital make-up of the electronic states", "method": {"name": "r²SCAN, with Löwdin's projections of the states", "program": "our DFT code", "known_error": "In our tests on 61 crystals, our DFT code and VASP agreed within 0.05 eV on a centre and 1 point on a share nine times in ten, but another choice of orbitals often changes a share by 10 to 60% of itself, and typically moves a centre by 0.1 eV, or by 0.3 for an early metal's d and 0.7 for a metal's p."}, "notes": ["Our DFT code projects the states on free atoms' orbitals, made orthogonal by Löwdin's method, and our own script averages over energy, so counts and shares are approximate.", "A shell's centre is the mean energy of the middle 80% of its filled states, over all its element's atoms, and its marks are the means around their 10% and 90% points. Its count includes its share of the bonds, so a formally empty shell has one too.", "Energies are from the Fermi level, and states are counted down to −12 eV, or −17 for La 5d, Sn 5s and Sn 5p. A shell may have gaps between its marks, so its centre is a mean and needn't be a level. Weight in a distant band can pull a mark far out, and the centre too.", "Densities of states are of both spins, and are converged to about 5%, except beside narrow peaks and in dips. Those at the Fermi level are averaged over about 0.1 eV, so beside a steep edge they take in its tail.", "The rest of the states lies in shells that aren't named, such as most elements' outer s, or in no orbital, as between the atoms. Most metals' empty p shells aren't projected on, so their neighbours' counts and shares take in part of that weight.", "The d shell of La is wide enough to take in part of the neighbours' states, so its weight in the filled states and at the Fermi level can be too high.", "The f shell of La is empty in the free atom, so its count is mixed in from other states, and its weight in the filled states and at the Fermi level depends much on the projection.", "These states are calculated without spin–orbit coupling, which would split Sn 5p."], "values": {"filled_shells": {"La 5d": {"electrons_per_atom": 2.1, "centre_eV": -2.11, "lower_mark_eV": -6.7, "upper_mark_eV": -0.4}, "La 4f": {"electrons_per_atom": 0.2, "centre_eV": -1.46, "lower_mark_eV": -4.8, "upper_mark_eV": -0.2}, "Pd 4d": {"electrons_per_atom": 9.3, "centre_eV": -3.61, "lower_mark_eV": -4.9, "upper_mark_eV": -2.2}, "Ag 4d": {"electrons_per_atom": 9.8, "centre_eV": -5.06, "lower_mark_eV": -5.7, "upper_mark_eV": -4.2}, "Sn 5s": {"electrons_per_atom": 1.4, "centre_eV": -7.63, "lower_mark_eV": -9.4, "upper_mark_eV": -2.6}, "Sn 5p": {"electrons_per_atom": 2.9, "centre_eV": -2.74, "lower_mark_eV": -5.8, "upper_mark_eV": -0.6}}, "states_at_the_fermi_level_per_eV_per_atom": 0.36, "mean_states_per_eV_per_atom_in_ranges_from_the_fermi_level": {"−1.5 to 0 eV": 0.56, "−0.3 to 0 eV": 0.4, "0 to 0.3 eV": 0.39, "0 to 1.5 eV": 0.38}, "shares_at_the_fermi_level_percent": {"Sn 5p": 40, "La 5d": 28, "Pd 4d": 11, "La 4f": 6, "Sn 5s": 5, "Ag 4d": 3, "the rest": 7}, "states_at_the_fermi_level_per_eV_per_atom_of_its_element": {"La 5d": 0.52, "La 4f": 0.11, "Pd 4d": 0.19, "Ag 4d": 0.057, "Sn 5s": 0.047, "Sn 5p": 0.36}}, "structure": {"origin_choice": 2, "cell": {"a": 4.598, "c": 11.144}, "sites": [["La", "2c", 0.25, 0.25, 0.2517], ["Pd", "2c", 0.25, 0.25, 0.6237], ["Ag", "2a", 0.75, 0.25, 0], ["Sn", "2b", 0.75, 0.25, 0.5], ["Sn", "2c", 0.25, 0.25, 0.8577]], "relaxed_in": "r²SCAN", "starting_structure": "a calculated one from the Open Quantum Materials Database"}, "ground_state": {"method": "r²SCAN", "program": "our DFT code", "energy_above_hull_meV_per_atom": 0, "magnetic_order": "none"}, "notes_on_the_results": {"notes": ["Within 1.5 eV of the Fermi level the density of states, per eV and atom and averaged over about 0.1 eV, is highest (0.79) at the upper end of that range. Within 1.5 eV of the Fermi level it is lowest (0.21) at +1.10 eV."]}, "run_times": {"this_property": ["Our DFT code, r²SCAN single point with density of states (10 atoms, 256 k-points, 1,176-point k-mesh for the density of states): 25 s on 16 vCPUs (AMD EPYC)."]}}